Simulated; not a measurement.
{"material": "amorphous Si₇₉Li₂₁ oxide", "family": "silicate glasses and oxynitrides", "design": {"base": "Si", "second": "Li", "second_percent": 21, "third": null, "third_percent": 0, "fourth": null, "fourth_percent": 0, "nitrogen": 0}, "nominal_atomic_percent": {"Li": 7.82, "O": 62.76, "Si": 29.42}, "method": "One cell of this glass, which learned potentials quenched from the melt and DFT then relaxed. One cell's values scatter about the glass's. Springs kept the hot anions from pairing. So fast a quench leaves more disorder than a real glass has, and the composition may really crystallise or unmix. VASP then calculated the cells in r²SCAN+rVV10 at one k-point, without spin. A cell counts as relaxed if no force is over 0.15 eV/Å. A learned potential proposes how the ions follow a strain or a field, and directions in which it slides are pinned. That can leave one cell's modulus a fifth too high. The moduli are Voigt's averages, an upper bound. Neighbours are counted within 1.32 times the cation's usual distance to its three nearest anions, and their means are over the cations. The mean bond length averages each kind of bond's median. The formation energy is from the elements' crystals and molecules, whose runs had their own cutoff and k-meshes, with no correction. The electrons' responses are plain r²SCAN's. The spectrum is of independent electrons on a finer mesh, with the empty bands raised by HSE06's shift. Tauc's line is fitted where α is 30,000 to 200,000 per cm, and no gap is given where it ends well below the cells' lowest transitions. The index is at 633 nm, from ε∞ in a finite field, with that spectrum's dispersion.", "check_against_measurements": {"summary": "Against measurements on dense films and bulk glasses of oxides and oxynitrides, this method's mean error, and its root-mean-square error in a change, were: density 1% low and 5% (45 cases); Young's modulus 18% low and 21% (29 cases); index 1% high and 3% (34 cases); dielectric constant κ 3% low and 37% (76 cases); Tauc gap 13% low and 23% (31 cases, and 1 with no value). Over amorphous materials of all sorts, they were 1% high and 2% for 50 bond lengths, and 1% high and 13% for 53 coordination numbers. No formation energy or thermal conductivity was compared.", "properties": {"density": {"bar": "met", "least_change_taken_as_resolved": "12%"}, "Young's modulus": {"bar": "missed, with an error in a change of 21% (23% among films), against a bar of 11% and 64% for predicting no change", "least_change_taken_as_resolved": "26%"}, "refractive index": {"bar": "missed, with an error in a change of 4.1% among films, against a bar of 3.5% and 19% for predicting no change", "least_change_taken_as_resolved": "7%"}, "dielectric constant κ": {"bar": "missed, with an error in a change of 37% (45% among films), against a bar of 15% and 90% for predicting no change", "least_change_taken_as_resolved": "45%"}, "Tauc gap": {"bar": "missed, with an error in a change of 23%, against a bar of 9% and 39% for predicting no change", "least_change_taken_as_resolved": "26%"}, "mean bond length": {"bar": "missed, with an error in a change of 2.7% among films, against a bar of 2% and 22% for predicting no change", "least_change_taken_as_resolved": "4%"}, "mean coordination number": {"bar": "missed, with an error in a change of 13% (15% among films), against a bar of 10% and 69% for predicting no change", "least_change_taken_as_resolved": "17%"}}}, "atoms_in_the_cell": {"Li": 8, "O": 64, "Si": 30}, "density_g_per_cm3": 2.189, "youngs_modulus_gpa": 54.161, "mean_coordination": 3.868, "mean_bond_length_angstrom": 1.682, "formation_energy_ev_per_atom": -2.903, "static_dielectric_constant": 4.35, "refractive_index": 1.47, "tauc_gap_ev": 7.425, "bulk_modulus_gpa": 28.237, "shear_modulus_gpa": 22.943, "electronic_dielectric_constant": 2.137, "hse06_gap_between_levels_at_gamma_ev": 6.232, "failures": [], "structure_from_the_learned_potential": {"cubic_cell_side_angstrom": 11.311, "positions_angstrom": {"Li": [[7.212, 7.116, 2.027], [7.025, 8.011, 4.802], [0.435, 4.869, 1.655], [11.29, 1.066, 10.397], [11.196, 2.063, 2.495], [9.583, 7.161, 3.516], [10.03, 3.125, 0.094], [9.001, 8.471, 0.096]], "O": [[10.137, 4.8, 0.83], [0.344, 3.803, 3.115], [1.059, 8.419, 5.447], [5.969, 0.486, 5.912], [6.142, 3.406, 1.963], [3.069, 8.799, 7.165], [9.11, 7.258, 1.603], [1.508, 4.54, 5.403], [0.466, 4.378, 7.81], [9.148, 10.555, 1.991], [1.09, 10.186, 10.174], [4.322, 11.004, 7.788], [3.184, 11.282, 0.175], [2.24, 8.918, 0.743], [1.962, 2.505, 8.81], [6.274, 1.242, 3.496], [7.539, 5.445, 0.921], [3.531, 9.389, 9.716], [3.99, 2.102, 6.914], [4.858, 9.771, 1.601], [10.366, 9.368, 3.991], [3.097, 4.439, 7.508], [3.341, 0.226, 5.387], [7.59, 9.271, 9.932], [3.996, 9.437, 4.027], [0.534, 8.912, 7.912], [5.0, 5.338, 0.51], [8.982, 2.285, 7.822], [1.607, 6.368, 0.962], [8.2, 10.964, 8.131], [0.999, 7.996, 2.89], [5.537, 8.73, 8.182], [10.241, 0.193, 9.123], [10.193, 0.74, 3.858], [10.162, 0.518, 6.43], [5.357, 5.334, 9.235], [1.51, 10.434, 3.836], [8.455, 6.982, 5.097], [5.425, 1.018, 1.054], [1.698, 6.598, 7.166], [3.264, 6.638, 10.264], [7.456, 7.056, 8.513], [4.432, 2.917, 9.325], [3.484, 0.401, 2.747], [7.992, 1.612, 1.552], [9.713, 6.486, 7.495], [6.573, 3.507, 10.691], [9.198, 6.624, 10.397], [5.754, 7.542, 10.53], [6.111, 7.991, 3.19], [10.001, 9.171, 9.864], [10.483, 1.334, 0.898], [3.618, 7.495, 2.362], [1.375, 4.814, 10.187], [6.619, 3.348, 7.974], [8.216, 1.81, 5.195], [8.524, 11.259, 10.933], [0.769, 7.503, 10.061], [10.705, 2.885, 5.345], [10.959, 2.82, 9.927], [8.416, 4.528, 6.362], [10.474, 5.483, 4.984], [8.605, 4.634, 8.96], [7.985, 10.668, 4.401]], "Si": [[1.593, 8.173, 6.939], [9.418, 0.736, 7.859], [2.134, 7.686, 1.772], [0.244, 8.949, 9.494], [3.354, 2.956, 8.125], [9.228, 5.921, 5.987], [9.113, 5.961, 0.633], [6.325, 4.407, 0.712], [0.113, 4.18, 4.626], [0.666, 9.076, 4.057], [6.604, 8.192, 9.282], [4.106, 9.467, 8.208], [4.45, 0.631, 6.489], [1.719, 6.309, 10.618], [8.841, 10.398, 9.579], [4.805, 6.229, 10.465], [2.543, 9.947, 10.851], [0.775, 3.601, 9.218], [9.104, 0.558, 0.978], [9.413, 10.624, 3.575], [7.093, 0.714, 4.779], [4.263, 11.271, 1.39], [9.839, 1.569, 5.242], [4.734, 8.632, 2.795], [6.466, 1.818, 1.999], [8.191, 3.675, 7.715], [3.092, 10.781, 4.011], [8.814, 6.238, 8.85], [5.791, 3.769, 9.287], [1.685, 5.007, 6.934]]}}, "structure_relaxed_by_dft": {"cubic_cell_side_angstrom": 11.339, "positions_angstrom": {"Li": [[7.224, 7.114, 2.034], [6.947, 7.912, 4.858], [0.442, 4.894, 1.664], [11.33, 1.065, 10.43], [11.228, 2.064, 2.509], [9.576, 7.203, 3.544], [10.051, 3.132, 0.104], [9.015, 8.514, 0.1]], "O": [[10.167, 4.824, 0.818], [0.309, 3.826, 3.135], [1.06, 8.439, 5.455], [5.983, 0.503, 5.921], [6.181, 3.413, 1.953], [3.086, 8.805, 7.17], [9.125, 7.277, 1.607], [1.503, 4.549, 5.424], [0.462, 4.399, 7.833], [9.175, 10.592, 2.014], [1.082, 10.201, 10.208], [4.338, 11.017, 7.794], [3.204, 11.302, 0.161], [2.247, 8.945, 0.741], [1.957, 2.523, 8.831], [6.318, 1.248, 3.495], [7.559, 5.461, 0.888], [3.518, 9.404, 9.721], [3.992, 2.096, 6.944], [4.877, 9.789, 1.594], [10.398, 9.404, 4.005], [3.096, 4.449, 7.526], [3.362, 0.222, 5.391], [7.613, 9.283, 9.941], [4.008, 9.459, 4.022], [0.558, 8.93, 7.931], [5.016, 5.345, 0.503], [8.99, 2.291, 7.863], [1.615, 6.392, 0.962], [8.221, 10.995, 8.153], [1.009, 8.027, 2.892], [5.54, 8.732, 8.208], [10.27, 0.19, 9.147], [10.22, 0.757, 3.882], [10.192, 0.539, 6.461], [5.362, 5.349, 9.253], [1.521, 10.463, 3.846], [8.469, 6.999, 5.14], [5.448, 1.018, 1.055], [1.698, 6.613, 7.176], [3.271, 6.649, 10.291], [7.472, 7.062, 8.543], [4.434, 2.936, 9.341], [3.502, 0.389, 2.739], [8.019, 1.614, 1.527], [9.746, 6.507, 7.53], [6.586, 3.518, 10.701], [9.226, 6.654, 10.422], [5.767, 7.556, 10.553], [6.128, 8.006, 3.191], [10.024, 9.174, 9.852], [10.518, 1.326, 0.894], [3.632, 7.514, 2.354], [1.371, 4.832, 10.209], [6.637, 3.374, 7.989], [8.24, 1.828, 5.222], [8.565, 11.245, 10.97], [0.77, 7.517, 10.084], [10.725, 2.907, 5.385], [10.969, 2.831, 9.939], [8.455, 4.541, 6.398], [10.5, 5.506, 5.023], [8.629, 4.653, 8.993], [8.017, 10.716, 4.428]], "Si": [[1.605, 8.191, 6.942], [9.439, 0.742, 7.889], [2.146, 7.714, 1.773], [0.25, 8.963, 9.509], [3.353, 2.962, 8.142], [9.256, 5.941, 6.023], [9.134, 5.983, 0.625], [6.346, 4.415, 0.701], [0.102, 4.198, 4.654], [0.673, 9.106, 4.064], [6.617, 8.205, 9.304], [4.112, 9.484, 8.22], [4.462, 0.631, 6.501], [1.722, 6.325, 10.643], [8.869, 10.412, 9.594], [4.815, 6.243, 10.489], [2.547, 9.969, 10.872], [0.768, 3.616, 9.24], [9.133, 0.549, 0.98], [9.44, 10.664, 3.6], [7.114, 0.73, 4.796], [4.285, 11.293, 1.38], [9.864, 1.587, 5.268], [4.748, 8.651, 2.791], [6.494, 1.821, 1.995], [8.215, 3.687, 7.751], [3.109, 10.809, 4.012], [8.841, 6.258, 8.88], [5.797, 3.781, 9.302], [1.685, 5.023, 6.954]]}}, "run_times": ["melt and quench on the learned potential PET-MAD-S 1.6 (with VASP's single points, to correct its pressure), 5 runs (102 atoms): 7,158 to 9,037 s each on 4 vCPUs (AMD EPYC).", "r²SCAN+rVV10 relaxation in VASP, 6 runs (102 atoms): 247 to 1,111 s each on 16 vCPUs (AMD EPYC, Intel Xeon).", "r²SCAN response to a field in VASP, 4 runs (102 atoms): 652 to 1,185 s each on 16 vCPUs (AMD EPYC, Intel Xeon).", "r²SCAN response to a field in VASP (again, by damped steps, as the Born charges had missed their sum rule), 2 runs (102 atoms): 798 to 2,070 s each on 16 vCPUs (AMD EPYC, Intel Xeon).", "r²SCAN+rVV10 force constants in VASP, 4 runs (102 atoms): 400 to 1,335 s each on 16 vCPUs (AMD EPYC, Intel Xeon).", "r²SCAN+rVV10 elastic constants in VASP, 6 runs (102 atoms): 613 to 1,259 s each on 16 vCPUs (AMD EPYC, Intel Xeon).", "HSE06 levels in VASP, 4 runs (102 atoms): 113 to 152 s each on 16 vCPUs (AMD EPYC, Intel Xeon).", "r²SCAN optical spectrum in VASP, 4 runs (102 atoms): 335 to 878 s each on 16 vCPUs (AMD EPYC, Intel Xeon).", "melt and quench on the learned potential PET-MAD-S 1.6 (102 atoms): 4,475 s on 4 vCPUs (Intel Xeon)."]}